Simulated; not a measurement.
{"title": "SiHCl(g) + H* → SiH₂Cl*, at a surface C atom at a step's edge on H-covered 4H-SiC(0001) with bilayer steps", "sort": "insertion in a surface bond", "process": "epitaxy on 4H-SiC from the vapour, or its doping, pretreatment or contamination", "equation": "SiHCl(g) + H* → SiH₂Cl*", "surface": "H-covered 4H-SiC(0001) with bilayer steps: the face that ends in Si, with a strip of the top bilayer, four zigzag chains wide, that runs along ⟨11-20⟩ and repeats every eight. The slab is two atomic layers thinner between the strips. The site is at the edge that ends in atoms with one dangling bond each. At the other edge, a top atom of Si is bonded to the lower terrace, and one of C bears two H. The terraces are far narrower than an off-axis wafer's, and only one of the polytype's two sorts of bilayer is on top. Each dangling bond bears H. The site is a surface C atom at a step's edge. In the equation, * marks a group on the surface.", "molecules": ["chlorosilylene"], "series": [{"series": "insertion in a surface bond, as the face changes (reaction: SiHCl(g) + H* → SiH₂Cl*; crystal: 4H-SiC; cover of the other sites: H)", "what_changes": "the face", "here": "(0001) with bilayer steps, at a surface C atom at a step's edge"}, {"series": "insertion in a surface bond, as the reaction changes (crystal: 4H-SiC; face: (0001) with bilayer steps; cover of the other sites: H; at a surface C atom at a step's edge)", "what_changes": "the reaction", "here": "SiHCl(g) + H* → SiH₂Cl*"}], "method": {"slab": "The slab has 6 atomic layers, and was built at the bulk's r²SCAN+rVV10 lattice constants. Its lowest two layers are held, as is the underside's ending of H. The top's reconstruction and cover were chosen, and weren't tested against others. For this record DFT relaxed all but the 96 held atoms of the slab's 224 (Si₈₀C₈₀H₆₄), in a periodic cell of 12.30 by 21.30 Å at 90° (2.62 nm²) that is 22.5 Å high.", "dft": "Plane-wave PAW DFT in our DFT code, with a cutoff of 510 eV (around which the plane waves fade out), the single k-point (0.25, 0.25), Gaussian smearing of 0.02 eV and a dipole correction. Each gas is one molecule in a box, at the same cutoff. Structures were converged on r²SCAN+rVV10's own forces, to 0.03 eV/Å unless a doubt says otherwise, by our optimiser, in which a learned potential only chooses the next point. Each energy is then a single point with a search for lower electronic states, magnetic ones included. The values in HSE06-D3(BJ), rev-vdW-DF2, RPBE and ωB97M-V are such single points on r²SCAN+rVV10's structures, and not those methods' own minima or saddles. RPBE has no dispersion term, so can put a state that dispersion binds, as it does a large adsorbed molecule, far too high. The values on a finer k-mesh are single points on the same structures. VASP 6.6.1 repeated r²SCAN+rVV10's single points, with its own PAW datasets and a cutoff of 600 eV.", "search": "Paths were searched with the potential PET-MAD (PET-MAD-S 1.6, learned from r²SCAN without spin), with D3(BJ) added. From 1 choice of reacting atoms it relaxed 107 poses with the bonds half made, tried to climb from 13 of them to saddles, and drove the bonds from 10 other starts, and found 9 paths, repeats included. 2 of the lowest paths were then tried in DFT. The record gives one that runs downhill from the gas if there is one, and otherwise the lowest, preferring those without side reactions. Each saddle has a negative curvature in DFT, and was followed down on both sides. A lower path, or another reaction altogether, may exist. Any barrier between the gas and the path's start wasn't searched for in DFT.", "clusters": "A value “on a cluster” is the slab's in ωB97M-V, plus the named method's less ωB97M-V's on CH11ClSi4, which is cut from each structure around the reacting atoms, with H on its 7 cut bonds. A gas is its own cluster. Those runs are our DFT code's, all-electron and scalar-relativistic, with the functionals in x2c-TZVPPall with added diffuse functions, and with no counterpoise correction. CCSD(T) is on restricted Hartree–Fock orbitals, with a frozen core and frozen natural orbitals, in x2c-TZVPPall, and MP2 adds the step to x2c-QZVPPall with diffuse functions, without extrapolating. Whatever the cluster leaves out, such as most of a molecule's binding by dispersion, stays the hybrid's. As a test of the cut, the change from r²SCAN+rVV10 to ωB97M-V in the barrier differs by 0.03 eV between cluster and slab, or 2% of that value.", "zero_point_terms": "They are harmonic, from the vibrations of 10 atoms at and around the reacting bonds, with all the others held. Each is for r²SCAN+rVV10's own states, and needn't suit a method whose value is between others.", "warnings": "The optimiser's points go through the program's interface for dynamics, which can warn of a trajectory's energy whenever the search jumps to an unrelated structure. A real change of electronic state at a given structure shows against its single point, and is then listed as a doubt."}, "known_errors": ["This sort of step hasn't been checked against measurements. Where 17 of our saddles' energies from the gas were set against experiments, mostly for small molecules on silicon and metals, r²SCAN+rVV10 was off by 0.38 eV on average (70% of their mean size), and too low in 16. On the same structures the error was 0.30 eV (55%) in rev-vdW-DF2, 0.28 eV (51%) in RPBE.", "In 94 random steps of this kind, a second search with two to four times the tries found a path more than 0.1 eV lower, or one with no barrier, in 6, where barriers averaged 1.0 eV. Six slower ones hadn't ended, and neither search can find a mechanism that wasn't among its routes.", "On our structures, mostly of non-metals, VASP's single points repeated 133 of r²SCAN+rVV10's barriers to 0.008 eV on average (1% of their mean size), and 159 reaction energies to 0.012 eV (1%). A finer k-mesh moved such values by under 0.01 eV on average (under 1%), and by 0.17 eV at most.", "Energies are electronic ones, extrapolated to no smearing, with no zero-point, thermal or entropy terms and no spin–orbit coupling. They hold for this slab and coverage, and the slab's size wasn't varied for this case."], "reacting_bonds": {"site_and_mechanism": "the Si atom enters the C–H bond", "bonds_to_form": ["Si225–C30", "Si225–H223"], "bonds_to_break": ["C30–H223"]}, "outcome": "One saddle was found on the path.", "values": [{"quantity": "barrier", "definition": "The energy of the saddle less that of the adsorbed complex. The path itself starts 0.16 eV above the latter, and no barrier between those two was calculated.", "eV": {"r²SCAN+rVV10": 1.5, "CCSD(T) on a cluster": 1.62, "HSE06-D3(BJ)": 1.59, "rev-vdW-DF2": 1.48, "RPBE": 1.67, "ωB97M-V": 1.84, "r²SCAN+rVV10 on a finer k-mesh": 1.5, "r²SCAN+rVV10 in VASP": 1.49}, "agreement": "The slab's 4 methods with dispersion span 0.36 eV, or 24% of r²SCAN+rVV10's value.", "zero_point_term_to_add_eV": {"r²SCAN+rVV10": -0.08}}, {"quantity": "saddle's energy from the gas", "definition": "The energy of the saddle less that of the reactants apart. It's negative where the saddle lies below the gas's level.", "eV": {"r²SCAN+rVV10": 0.8, "CCSD(T) on a cluster": 1.09, "HSE06-D3(BJ)": 0.78, "rev-vdW-DF2": 0.86, "RPBE": 1.5, "ωB97M-V": 1.28, "r²SCAN+rVV10 on a finer k-mesh": 0.8, "r²SCAN+rVV10 in VASP": 0.79}, "agreement": "The slab's 4 methods with dispersion agree on the sign, and span 0.50 eV, or 62% of r²SCAN+rVV10's value. RPBE, without dispersion, has the same sign as r²SCAN+rVV10.", "zero_point_term_to_add_eV": {"r²SCAN+rVV10": -0.04}}, {"quantity": "reverse barrier", "definition": "The energy of the saddle less that of the path's end.", "eV": {"r²SCAN+rVV10": 2.8, "CCSD(T) on a cluster": 2.98, "HSE06-D3(BJ)": 2.9, "rev-vdW-DF2": 2.56, "RPBE": 2.51, "ωB97M-V": 3.12, "r²SCAN+rVV10 on a finer k-mesh": 2.8, "r²SCAN+rVV10 in VASP": 2.79}, "agreement": "The slab's 4 methods with dispersion span 0.56 eV, or 20% of r²SCAN+rVV10's value.", "zero_point_term_to_add_eV": {"r²SCAN+rVV10": -0.11}}, {"quantity": "adsorption energy", "definition": "The energy of the adsorbed complex less that of the reactants apart. It's negative where the gas binds, before it reacts. Only places near the reacting sites were searched.", "eV": {"r²SCAN+rVV10": -0.7, "CCSD(T) on a cluster": -0.53, "HSE06-D3(BJ)": -0.82, "rev-vdW-DF2": -0.63, "RPBE": -0.17, "ωB97M-V": -0.56, "r²SCAN+rVV10 on a finer k-mesh": -0.7, "r²SCAN+rVV10 in VASP": -0.71}, "agreement": "The slab's 4 methods with dispersion agree on the sign, and span 0.26 eV, or 37% of r²SCAN+rVV10's value. RPBE, without dispersion, has the same sign as r²SCAN+rVV10.", "zero_point_term_to_add_eV": {"r²SCAN+rVV10": 0.04}}, {"quantity": "reaction energy", "definition": "The energy of the path's end less that of the reactants apart. It's negative where the step releases energy. The product is the minimum in which this path ends, and may not be the lowest.", "eV": {"r²SCAN+rVV10": -2.0, "CCSD(T) on a cluster": -1.89, "HSE06-D3(BJ)": -2.12, "rev-vdW-DF2": -1.7, "RPBE": -1.0, "ωB97M-V": -1.84, "r²SCAN+rVV10 on a finer k-mesh": -2.0, "r²SCAN+rVV10 in VASP": -2.01}, "agreement": "The slab's 4 methods with dispersion agree on the sign, and span 0.42 eV, or 21% of r²SCAN+rVV10's value. RPBE, without dispersion, has the same sign as r²SCAN+rVV10.", "zero_point_term_to_add_eV": {"r²SCAN+rVV10": 0.07}}], "rate_constants": {"about": "log₁₀ of rates in s⁻¹ over one saddle at one site, by harmonic transition-state theory. Each takes its method's energies, and r²SCAN+rVV10's quantum vibrations of the atoms that the zero-point terms cover, with those under 50 cm⁻¹ raised to that. The spread is that of the methods with dispersion. It isn't the whole error, since tunnelling, other paths, anharmonic motion and the other atoms' entropy are left out. None is given where a barrier is too low for the theory, or from a molecule that the method binds by under 3kT. They haven't been checked against measurements, and aren't rates of growth or etching.", "tables": [{"of": "From the gas over the saddle. It's for a free site and an ideal gas at 1 Torr, and holds while adsorbed molecules mostly desorb again. None is given where they would mostly fill the site.", "rates": [{"celsius": 1100, "log10_per_second": {"r²SCAN+rVV10": -1.0, "CCSD(T) on a cluster": -2.0, "HSE06-D3(BJ)": -0.9, "rev-vdW-DF2": -1.2, "RPBE": -3.5, "ωB97M-V": -2.7}, "spread_in_decades": 1.8}, {"celsius": 1350, "log10_per_second": {"r²SCAN+rVV10": -0.4, "CCSD(T) on a cluster": -1.3, "HSE06-D3(BJ)": -0.3, "rev-vdW-DF2": -0.5, "RPBE": -2.6, "ωB97M-V": -1.8}, "spread_in_decades": 1.5}, {"celsius": 1600, "log10_per_second": {"r²SCAN+rVV10": 0.1, "CCSD(T) on a cluster": -0.7, "HSE06-D3(BJ)": 0.1, "rev-vdW-DF2": -0.1, "RPBE": -1.8, "ωB97M-V": -1.2}, "spread_in_decades": 1.3}]}, {"of": "From the adsorbed complex over the saddle. The molecule can desorb instead, so this doesn't rank gases by how readily they react.", "rates": [{"celsius": 1100, "log10_per_second": {"r²SCAN+rVV10": 7.5, "CCSD(T) on a cluster": 7.0, "HSE06-D3(BJ)": 7.1, "rev-vdW-DF2": 7.5, "RPBE": null, "ωB97M-V": 6.2}, "spread_in_decades": 1.3}, {"celsius": 1350, "log10_per_second": {"r²SCAN+rVV10": 8.3, "CCSD(T) on a cluster": 7.9, "HSE06-D3(BJ)": 8.0, "rev-vdW-DF2": 8.4, "RPBE": null, "ωB97M-V": 7.2}, "spread_in_decades": 1.2}, {"celsius": 1600, "log10_per_second": {"r²SCAN+rVV10": 8.9, "CCSD(T) on a cluster": 8.6, "HSE06-D3(BJ)": 8.7, "rev-vdW-DF2": 9.0, "RPBE": null, "ωB97M-V": 8.0}, "spread_in_decades": 1.0}]}, {"of": "Backwards from the path's end over the saddle.", "rates": [{"celsius": 1100, "log10_per_second": {"r²SCAN+rVV10": 4.1, "CCSD(T) on a cluster": 3.4, "HSE06-D3(BJ)": 3.7, "rev-vdW-DF2": 5.0, "RPBE": 5.2, "ωB97M-V": 2.9}, "spread_in_decades": 2.1}, {"celsius": 1350, "log10_per_second": {"r²SCAN+rVV10": 5.7, "CCSD(T) on a cluster": 5.1, "HSE06-D3(BJ)": 5.4, "rev-vdW-DF2": 6.4, "RPBE": 6.6, "ωB97M-V": 4.7}, "spread_in_decades": 1.7}, {"celsius": 1600, "log10_per_second": {"r²SCAN+rVV10": 6.8, "CCSD(T) on a cluster": 6.3, "HSE06-D3(BJ)": 6.5, "rev-vdW-DF2": 7.5, "RPBE": 7.6, "ωB97M-V": 6.0}, "spread_in_decades": 1.5}]}]}, "states": {"about": "All of these are r²SCAN+rVV10's, unless a key names another method. An atom's number is its place in the cell, and a bonded neighbour is any atom within about 1.3 times the sum of the covalent radii, which at a saddle can be a mere contact. Energies count from the surface before the step, with any arriving gas far away. An imaginary wavenumber is from DFT's curvature along a direction that the optimiser's model gave, so its size is a lower limit. Stiff vibrations are the harmonic ones above 1300 cm⁻¹, of the atoms around the reacting bonds alone. Bader's charges are left out where their basins were doubtful, and on a slab with covalent bonds between like atoms, where their signs can mislead. Löwdin's are on another scale, and are too positive by the electrons that their orbitals miss, as their mean shows. A slab's gap and edges are those of the whole thin slab at its k-points, surface states and underside included, so they aren't the material's own. Those points omit Γ, so they can overstate even the slab's gap, and serve only to compare states. Where a molecule has no bound empty level, its LUMO is a state of its box. The dipole is the whole cell's, and is positive where its positive end is on top.", "in_order": [{"state": "the surface before the step", "is": "a minimum", "lengths_Å": {"C30–H223": 1.1}, "stiff_vibrations_per_cm": [2171, 2179, 3015], "bonded_neighbours_Å": {"C30": "H223 1.10, Si15 1.87, Si14 1.87, Si46 1.88", "H223": "C30 1.10"}, "loewdin_charges_e": {"C30": -0.95, "H223": 0.21, "mean of all atoms": 0.04}, "gap_eV": {"r²SCAN+rVV10": 3.36, "HSE06-D3(BJ)": 3.98}, "band_edges_from_the_vacuum_eV": {"r²SCAN+rVV10": {"highest_filled": -5.94, "lowest_empty": -2.58}, "HSE06-D3(BJ)": {"highest_filled": -6.33, "lowest_empty": -2.34}}, "dipole_e_Å": -2.38}, {"state": "the arriving gas", "is": "a molecule of SiHCl", "stiff_vibrations_per_cm": [2000], "bonded_neighbours_Å": {"Si225": "H227 1.53, Cl226 2.08"}, "loewdin_charges_e": {"Si225": 0.46, "mean of all atoms": 0.06}, "homo_lumo_gap_eV": {"r²SCAN+rVV10": 2.43, "HSE06-D3(BJ)": 3.25}}, {"state": "the adsorbed complex", "is": "a minimum off the path, the lowest that was found with the gas whole, which may lie at another site", "energy_eV": -0.7, "lengths_Å": {"Si225–H207": 1.77, "Si225–Si15": 3.19}, "stiff_vibrations_per_cm": [1802, 2025, 2206, 3017], "bonded_neighbours_Å": {"Si15": "H207 1.57, C31 1.85, C30 1.85, C27 1.87", "H207": "Si15 1.57, Si225 1.77", "Si225": "H227 1.52, H207 1.77, Cl226 2.14"}, "loewdin_charges_e": {"Si15": 1.1, "H207": -0.12, "Si225": 0.33, "mean of all atoms": 0.04}, "gap_eV": {"r²SCAN+rVV10": 2.78, "HSE06-D3(BJ)": 3.46}, "dipole_e_Å": -2.7, "other_bonds_since_the_reactants": "H207–Si225 formed"}, {"state": "the path's start", "is": "a minimum", "energy_eV": -0.54, "lengths_Å": {"Si225–C30": 4.36, "Si225–H223": 3.39, "C30–H223": 1.1}}, {"state": "the saddle", "is": "a saddle", "energy_eV": 0.8, "lengths_Å": {"Si225–C30": 2.47, "Si225–H223": 1.51, "C30–H223": 1.7}, "angles_deg": {"H223–C30–Si225": 37, "C30–H223–Si225": 101}, "imaginary_wavenumber_per_cm": 1072, "stiff_vibrations_per_cm": [2084, 2181, 2215, 2262], "bonded_neighbours_Å": {"C30": "Si15 1.87, Si14 1.88, Si46 1.91", "H223": "Si225 1.51", "Si225": "H227 1.48, H223 1.51, Cl226 2.05"}, "loewdin_charges_e": {"C30": -0.87, "H223": 0.05, "Si225": 0.57, "mean of all atoms": 0.04}, "gap_eV": {"r²SCAN+rVV10": 2.78, "HSE06-D3(BJ)": 3.35}, "dipole_e_Å": -2.45}, {"state": "the path's end", "is": "a minimum", "energy_eV": -2.0, "lengths_Å": {"Si225–C30": 1.9, "Si225–H223": 1.46, "C30–H223": 2.91}, "stiff_vibrations_per_cm": [2176, 2214, 2223, 2326], "bonded_neighbours_Å": {"C30": "Si225 1.90, Si15 1.90, Si14 1.91, Si46 1.93", "H223": "Si225 1.46", "Si225": "H223 1.46, H227 1.48, C30 1.90, Cl226 2.07"}, "loewdin_charges_e": {"C30": -1.0, "H223": -0.1, "Si225": 0.88, "mean of all atoms": 0.04}, "gap_eV": {"r²SCAN+rVV10": 3.36, "HSE06-D3(BJ)": 3.98}, "dipole_e_Å": -2.56}]}, "structures": {"about": "Positions in Å of the reacting groups and the atoms that hold them, with the vacuum along +z. The slab is periodic in its plane, so two bonded atoms may be printed a cell apart. The minima and saddles are r²SCAN+rVV10's.", "the path's start": "Si14 3.08 8.77 12.75; Si15 6.15 8.77 12.76; C30 4.61 9.62 12.11; Si46 4.61 9.74 10.25; H223 4.61 10.63 12.54; Si225 6.35 13.38 13.48; Cl226 5.53 11.80 14.63; H227 7.74 12.75 13.36", "the saddle": "Si14 3.07 8.75 12.76; Si15 6.16 8.77 12.77; C30 4.62 9.65 12.19; Si46 4.62 9.77 10.29; H223 4.13 11.25 12.52; Si225 4.89 11.52 13.79; Cl226 4.15 10.79 15.56; H227 6.35 11.27 13.81", "the path's end": "Si14 3.07 8.74 12.77; Si15 6.16 8.75 12.76; C30 4.61 9.72 12.23; Si46 4.61 9.78 10.29; H223 4.58 12.57 12.77; Si225 4.74 11.24 13.36; Cl226 3.30 11.27 14.86; H227 6.04 11.20 14.06"}, "run_times": ["relaxations with the learned potential PET-MAD and D3(BJ) (224 atoms): 48 s on 8 vCPUs (AMD EPYC).", "search for the step's paths with the learned potential PET-MAD and D3(BJ) (227 atoms): 3,740 s on 16 vCPUs (AMD EPYC).", "r²SCAN+rVV10 relaxation in our DFT code, with the learned potential PET-MAD choosing the steps, 4 runs (224 to 227 atoms): 59 to 300 s each on 16 vCPUs (AMD EPYC).", "r²SCAN+rVV10 single point in our DFT code, with a search for lower electronic states, 7 runs (224 to 227 atoms): 127 to 348 s each on 16 vCPUs (AMD EPYC, Intel Xeon).", "r²SCAN+rVV10 relaxation of a molecule in our DFT code, with the learned potential PET-MAD choosing the steps (3 atoms): 22 s on 8 vCPUs (Intel Xeon).", "r²SCAN+rVV10 single point of a molecule in our DFT code, with a search for lower electronic states, 2 runs (3 atoms): 26 to 35 s each on 8 vCPUs (AMD EPYC).", "r²SCAN+rVV10 search for saddles and their ends in our DFT code, with the learned potential PET-MAD choosing the steps (227 atoms): 1,384 s on 16 vCPUs (AMD EPYC).", "rev-vdW-DF2 single point of a molecule in our DFT code, with a search for lower electronic states (3 atoms): 26 s on 8 vCPUs (AMD EPYC).", "RPBE single point of a molecule in our DFT code, with a search for lower electronic states (3 atoms): 14 s on 8 vCPUs (AMD EPYC).", "HSE06-D3(BJ) single point of a molecule in our DFT code, with a search for lower electronic states (3 atoms): 21 s on 8 vCPUs (AMD EPYC).", "ωB97M-V single point of a molecule in our DFT code, with a search for lower electronic states (3 atoms): 48 s on 8 vCPUs (AMD EPYC).", "rev-vdW-DF2 single point in our DFT code, with a search for lower electronic states (224 atoms): 98 s on 16 vCPUs (AMD EPYC).", "RPBE single point in our DFT code, with a search for lower electronic states (224 atoms): 62 s on 16 vCPUs (AMD EPYC).", "HSE06-D3(BJ) single point in our DFT code, with a search for lower electronic states (224 atoms): 30 s on one H200.", "ωB97M-V single point in our DFT code, with a search for lower electronic states (224 atoms): 82 s on one H200.", "r²SCAN+rVV10 single point in our DFT code, with a search for lower electronic states (224 atoms): 423 s on 32 vCPUs (AMD EPYC).", "rev-vdW-DF2 single points on 3 structures in our DFT code, with a search for lower electronic states (227 atoms): 345 s on 16 vCPUs (AMD EPYC).", "RPBE single points on 3 structures in our DFT code, with a search for lower electronic states (227 atoms): 322 s on 16 vCPUs (AMD EPYC).", "HSE06-D3(BJ) single points on 3 structures in our DFT code, with a search for lower electronic states (227 atoms): 88 s on one H200.", "ωB97M-V single points on 3 structures in our DFT code, with a search for lower electronic states (227 atoms): 238 s on one H200.", "r²SCAN+rVV10 single points on 3 structures in our DFT code, with a search for lower electronic states (227 atoms): 1,374 s on 32 vCPUs (AMD EPYC).", "r²SCAN+rVV10 force constants by finite differences in our DFT code, 4 runs (224 to 227 atoms): 519 to 1,073 s each on 16 vCPUs (AMD EPYC).", "r²SCAN+rVV10 force constants by finite differences in our DFT code (3 atoms): 46 s on 8 vCPUs (AMD EPYC).", "single points of a molecule or a capped cluster in HSE06-D3(BJ), ωB97M-V, r²SCAN+rVV10, in a triple-zeta basis, in our DFT code, 5 runs (3 to 17 atoms): 5 to 14 s each on 8 vCPUs (AMD EPYC, Intel Xeon).", "CCSD(T) of a molecule or a capped cluster in a triple-zeta basis, with MP2 in a quadruple-zeta one, in our DFT code, 2 runs (3 to 14 atoms): 7 to 58 s each on 8 vCPUs (AMD EPYC).", "CCSD(T) of a molecule or a capped cluster in a triple-zeta basis, with MP2 in a quadruple-zeta one, in our DFT code, 3 runs (17 atoms): 55 to 88 s each on 16 vCPUs (AMD EPYC)."]}